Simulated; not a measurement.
{"formula": "HfOS", "space_group": "P2_13", "property": "surface energy and band edges", "of": {"face": "(1 1 0)", "termination": "S, with HfOS at 0.65 Å beneath it as cut"}, "method": {"name": "r²SCAN on a slab, with HSE06 for the band edges that are marked so", "program": "dft", "known_error": "In our tests on ten faces, ionisation energies were on average 0.4 eV off in HSE06 and 0.8 in r²SCAN, and up to 1.1 and 1.7 too low (MgO), and seven faces' affinities 0.3 and 0.4 eV off on average, and up to 0.9 and 1.2; the surface energy is untested."}, "notes": ["The band edges are the crystal's own, and leave out the face's states in the gap.", "The cut breaks 8.8 Hf–S (2.71 Å) and 4.4 Hf–O (2.08 Å) bonds per nm², for the two new faces together.", "The slab is bare and stoichiometric. A learned potential (PET-OMat) chose its cut and starting positions, from which r²SCAN relaxed it, with its middle held. A reconstruction may have been missed.", "The remaining notes are on the crystal's structure and ground state.", "The gap in r²SCAN is typically 20 to 30% too narrow, by our tests.", "With spin–orbit coupling a gap in r²SCAN is usually too narrow, so it needn't be nearer the real one than the gap without."], "caution": "The crystal's structure or ground state is in some doubt; see the notes after the results.", "structure": {"cell": {"a": 5.681}, "sites": [["Hf", "4a", 0.32, 0.32, 0.32], ["O", "4a", 0.9048, 0.9048, 0.9048], ["S", "4a", 0.5812, 0.5812, 0.5812]], "relaxed_in": "r²SCAN", "starting_structure": "a calculated one from the Materials Project", "slab": {"atoms": 60, "thickness_A": 20.1, "surface_cell": {"a": 5.68, "b": 8.03, "gamma": 90.0}}}, "values": {"surface_energy_J_per_m2": 1.01, "ionisation_energy_eV": 6.78, "electron_affinity_eV": 3.49, "ionisation_energy_hse06_eV": 7.18, "electron_affinity_hse06_eV": 3.17, "gap_at_face_eV": 3.16, "filled_surface_states_above_valence_top_eV": 0.13, "tensile_surface_stress_averaged_over_directions_N_per_m": 1.1, "outer_atoms_move_out_from_slab_middle_A": {"S": 0.06}}, "ground_state": {"method": "r²SCAN", "program": "dft", "energy_above_hull_meV_per_atom": 0, "magnetic_order": "none"}, "notes_on_the_results": {"notes": ["The values leave out spin–orbit coupling, which takes the crystal's gap from 3.29 to 3.18 eV, and can move both band edges.", "The remaining notes are on the crystal's structure and ground state.", "Learned potentials relaxed some other structures of this formula and put them higher, and DFT didn't calculate them, so one may still be lower."]}, "run_times": {"this_property": ["The learned potential PET-OMat, first guess at the structure, which DFT may not use (12 atoms): 13 s on 4 vCPUs (AMD EPYC).", "The learned potential PET-OMat, screening and relaxations of candidate slabs, 3 runs (at most 128 atoms): from 66 s (1 face) to 4.8 min (9 faces) on 16 vCPUs, summing to 8.7 min.", "r²SCAN single point, 5 runs (cell with vacuum): from 14 s (36 atoms, 12 k-points) to 48 s (84 atoms, 8 k-points) on 16 vCPUs (AMD EPYC), summing to 2.5 min.", "r²SCAN single point, 3 runs (cell with vacuum): from 29 s (36 atoms, 6 k-points) to 43 s (60 atoms, 3 k-points) on 4 vCPUs (AMD EPYC), summing to 1.7 min.", "r²SCAN single point, 5 runs: from 8 s (12 atoms, 72 k-points) to 3.0 min (60 atoms, 8 k-points, cell with vacuum) on 4 vCPUs (Intel Xeon), summing to 4.3 min.", "r²SCAN relaxation in a fixed cell (48 atoms, 4 k-points, cell with vacuum, 6 steps): 29 s on 4 vCPUs (AMD EPYC 9R45).", "r²SCAN relaxation in a fixed cell (60 atoms, 6 k-points, cell with vacuum, 9 steps): 73 s on 16 vCPUs (AMD EPYC).", "r²SCAN relaxation in a fixed cell, 4 runs (cell with vacuum): from 15 s (36 atoms, 6 k-points, 5 steps) to 61 s (84 atoms, 6 k-points, 6 steps) on 16 vCPUs (AMD EPYC), summing to 2.2 min.", "r²SCAN single point with band energies, 3 runs (cell with vacuum): from 55 s (72 atoms, 9 k-points, bands at 8 k-points) to 2.3 min (84 atoms, 8 k-points, bands at 18 k-points) on 16 vCPUs (AMD EPYC), summing to 4.7 min.", "r²SCAN single point with band energies, 2 runs (12 atoms, bands at 1 k-point): 7 s (32 k-points) and 9 s (54 k-points) on 4 vCPUs (AMD EPYC).", "HSE06 single point with band energies (12 atoms, 32 k-points, bands at 2 k-points): 18 s on 16 vCPUs (AMD EPYC).", "HSE06 single point, 3 runs (cell with vacuum): from 51 s (48 atoms, 4 k-points) to 1.7 min (60 atoms, 3 k-points) on 16 vCPUs (AMD EPYC), summing to 3.7 min.", "Together these used 6.7 vCPU-hours.", "These runs were for 3 cuts of its faces together."]}}